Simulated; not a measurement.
{"formula": "Sr2CdZnO2Se2", "space_group": "P3m1", "property": "Bader charges", "method": {"name": "r²SCAN, with Bader's analysis of the density", "program": "our DFT code", "known_error": "In our tests on over 100 crystals, our DFT code's and VASP's mean charges of an element differed by 0.01 e in the median, and by about 0.3 e at most, in perchlorates, where our DFT code's match a calculation with all the electrons."}, "notes": ["Sites are numbered by element in the order of the structure's list, and are given only where an element's atoms differ by 0.05 e or more.", "A Bader charge is not an oxidation state: in a salt it's usually smaller, and in an alloy it also counts how the atoms share the space.", "Our own script averages the atoms' charges, and gives any maximum of the density on a bond between two like atoms of a non-metal or metalloid to those atoms.", "The remaining notes are on the crystal's structure and ground state.", "The gap of an oxide of Zn, Cd, In or tetravalent Sn in r²SCAN is often half the real one."], "values": {"mean_charges_e": {"Sr": 1.58, "Cd": 0.86, "Zn": 0.93, "O": -1.41, "Se": -1.06}, "charges_of_unlike_sites_e": {"Se1": -1.09, "Se2": -1.04}, "mean_basin_volumes_Å3": {"Sr": 18.8, "Cd": 20.4, "Zn": 14.0, "O": 18.7, "Se": 32.8}}, "structure": {"cell": {"a": 4.071, "c": 12.198}, "sites": [["Sr", "1a", 0, 0, 0], ["Sr", "1b", "1/3", "2/3", 0.479], ["Cd", "1c", "2/3", "1/3", 0.7105], ["Zn", "1c", "2/3", "1/3", 0.21], ["O", "1c", "2/3", "1/3", 0.0558], ["O", "1c", "2/3", "1/3", 0.5362], ["Se", "1a", 0, 0, 0.2856], ["Se", "1b", "1/3", "2/3", 0.8091]], "relaxed_in": "r²SCAN", "starting_structure": "a calculated one from the Open Quantum Materials Database"}, "ground_state": {"method": "r²SCAN", "program": "our DFT code", "energy_above_hull_meV_per_atom": 13, "magnetic_order": "none"}, "run_times": {"this_property": ["Our DFT code, r²SCAN single point with Bader charges (8 atoms, 225 k-points): 26 s on 4 vCPUs (Intel Xeon)."]}}